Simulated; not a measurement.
{"formula": "RbH", "space_group": "Fm-3m", "property": "point defect", "of": {"defect": "Cd on Rb's site"}, "method": {"name": "r²SCAN+rVV10 supercell at one k-point, searched from several starting structures in PBEsol, corrected for its size, and set against HSE06's band edges", "program": "VASP 6.6.1, with our DFT code for the band edges and the permittivity, and pydefect 0.10.1 for the correction"}, "notes": ["Charges from +1 to −1 were calculated, in a supercell of 54 atoms whose images lie 12.6 Å apart. There, at one mean-value k-point, away from Γ, VASP relaxed eleven defect structures with PBEsol, and then, with r²SCAN+rVV10, the best at each charge that the defect held. A relaxation stops, often at its first step in the second functional, once it is predicted to gain under 4 meV more in the first or 8 meV in the second, and that gain is counted. One that runs out of steps may have up to 50 meV left. The size correction (after Kumagai and Oba) uses a static permittivity of 7.2.", "The remaining notes are on the crystal's structure and ground state.", "The gap in r²SCAN+rVV10 is typically 20 to 30% too narrow, by our tests."], "caution": "Some of these results are doubtful; see the notes after them.", "values": {"host_band_gap_eV": 3.9, "stable_charges": [1, -1], "transition_levels": [{"charges": "+1/-1", "above_valence_band_eV": 2.77, "below_conduction_band_eV": 1.13}], "formation_energy_with_fermi_level_at_valence_band_top_eV": {"+1": -0.94, "0": 2.04, "-1": 4.6}, "formation_energy_with_fermi_level_in_mid_gap_eV": 1.01, "growth_for_these_energies": {"chemical_potentials_from_elements_at_0_K_eV": {"Cd": -0.12, "Rb": 0.0}, "in_equilibrium_with": ["elemental Rb", "solid Rb₃Cd₁₆ (structure by analogy)"]}, "capture_of_a_carrier": {"charge_before": -1, "captures": "hole", "zero_phonon_line_eV": 2.56, "relaxation_energy_eV": 1.69, "mean_phonon_energy_meV": 41, "huang_rhys_factor": 41.3, "classical_barrier_to_nonradiative_capture_eV": 0.11, "emission_peak_if_radiative_eV": 0.87, "emission_width_at_300_K_eV": 0.76}}, "structure": {"cell": {"a": 5.948}, "sites": [["Rb", "4a", 0, 0, 0], ["H", "4b", 0.5, 0.5, 0.5]], "relaxed_in": "r²SCAN+rVV10", "starting_structure": "a measured one, of the deuterated compound, from the Crystallography Open Database"}, "ground_state": {"method": "r²SCAN+rVV10", "program": "our DFT code", "energy_above_hull_meV_per_atom": 0, "magnetic_order": "none"}, "notes_on_the_results": {"notes": ["Aligned by the mean electrostatic potential, HSE06's valence-band top lies 0.43 eV below r²SCAN+rVV10's, and its conduction-band bottom 0.26 eV above r²SCAN+rVV10's, whose gap is 3.22 eV with the supercell's settings. Unless it is said below, a deep level stays put while those edges move, so its depth changes by that edge's shift.", "The level (+1/−1) takes more than one electron at once (negative U), and there the charge 0 lies 0.21 eV higher.", "At a charge of +1, it has 4 H at 1.85 to 1.92 Å, where Rb had 6 H at 2.97 Å (of which 2 H are now 3.95 Å away), and lies 0.8 Å off the site, and 2 H atoms have moved 1.3 Å towards the defect's site. At a charge of −1, it has 6 H at 3.13 to 3.26 Å, where Rb had 6 H at 2.97 Å.", "By these energies the crystal can't form from H₂ at 1000 K and 1 bar (−0.71 eV for H), so the growth that needs the least of that gas is taken, whether or not it is the best.", "At a charge of −1 the defect can capture a hole from the valence-band top, which frees 2.56 eV. The atoms then move, by 8.4 amu^½ Å in mass-weighted distance, and give 1.69 eV to phonons, so the emission peaks at 0.87 eV. Of that relaxation, 0.38 eV is the correction for the cell's size, mostly for the ions' polarisation beyond it. The motion and its forces are only those within the cell. By the forces that set off that motion, the phonons' mean energy is 41 meV, and so the Huang–Rhys factor is 41. That makes the band 0.62 eV wide at half its height in the cold, and 0.76 eV at 300 K. The two states' parabolas cross 0.11 eV up, which is the classical barrier to capture without light. Any error in HSE06's gap passes into these energies. This capture is at the level (0/−1), 2.56 eV above the valence-band top and 1.34 eV below the conduction-band bottom. That isn't among the levels above, since the state at a charge of 0 misses being stable by 0.21 eV where it comes nearest. In that state, with one unpaired electron and 50% of the atoms' spin on one Cd, it has 3 H at 1.94 Å, where Rb had 6 H at 2.97 Å (of which 3 H are now 3.82 Å away), and lies 0.7 Å off the site, and 3 H atoms have moved 0.7 Å towards the defect's site. Stiff modes rule the phonons' mean energy, so the Huang–Rhys factor is a lower bound. The hole is taken from its band's edge, though by this method it first traps itself in this crystal, by 0.61 eV, which would lower the zero-phonon line by as much. In our tests in GaN, this method's emission peaks were 0.15 to 0.9 eV too low.", "With the Fermi level less than 0.94 eV above the valence-band top its energy is below zero, so it would form until it had pushed the Fermi level back.", "Only the nearest neighbours are listed, so longer bonds may be left out. HSE06 often makes so wide a gap too narrow, by a few tenths of an eV or, in the widest, by over 2 eV, so levels may lie further from one edge or both than is given, and one just inside the true gap may be missed. The edges' error also passes into the formation energies of charged states, and of those with a shallow or localised carrier.", "The remaining notes are on the crystal's structure and ground state.", "Learned potentials relaxed some other structures of this formula and put them higher, and DFT didn't calculate them, so one may still be lower."], "on_the_method": {"known_error": "Twenty donors' levels were 0.15 eV from measured ones on average, but the seven deeper than 0.1 eV were 0.4 off and the worst 1.4; formation energies were 0.5 eV off for Schottky and Frenkel pairs, nearly all in halides, and a like calculation of neutral oxygen vacancies was 0.8 eV off."}}, "run_times": {"this_property": ["Our DFT code, r²SCAN single point, 2 runs (2 atoms): 3 s (6×6×6 k-mesh) and 4 s (9×9×9 k-mesh) on 4 vCPUs (AMD EPYC).", "Our DFT code, r²SCAN single point with band energies, 2 runs (2 atoms, 6×6×6 k-mesh): 4 s (bands at 47 k-points) and 4 s (bands at 3 k-points) on 4 vCPUs.", "Our DFT code, HSE06 single point with band energies (2 atoms, 5×5×5 k-mesh, bands at 1 k-point): 5 s on 16 vCPUs (AMD EPYC).", "Our DFT code, r²SCAN single point with band energies (2 atoms, 7×7×7 k-mesh, bands at 4 k-points): 4 s on 4 vCPUs (AMD EPYC).", "Our DFT code, r²SCAN DFPT Γ-point phonons, permittivity and Born charges with their ground state (2 atoms, 6×6×6 k-mesh, further k-points of its own for the field's response): 8 s on 4 vCPUs (AMD EPYC).", "pydefect, finite-size charge corrections, 11 runs: 2 to 3 s each on 4 vCPUs, summing to 26 s.", "Its runs, timed or not, include those on the perfect crystal, and any on an element, but not those behind its hull of competing phases."]}}